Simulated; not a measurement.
{"formula": "YIn2GaBr6", "space_group": "R3", "property": "Bader charges", "method": {"name": "r²SCAN+rVV10, with Bader's analysis of the density", "program": "our DFT code", "known_error": "In our tests on over 100 crystals, our DFT code's and VASP's mean charges of an element differed by 0.01 e in the median, and by about 0.3 e at most, in perchlorates, where our DFT code's match a calculation with all the electrons."}, "notes": ["A Bader charge is not an oxidation state: in a salt it's usually smaller, and in an alloy it also counts how the atoms share the space.", "Our own script averages the atoms' charges, and gives any maximum of the density on a bond between two like atoms of a non-metal or metalloid to those atoms.", "The remaining notes are on the crystal's structure and ground state.", "The gap of a halide in r²SCAN+rVV10 is typically 25 to 35% too narrow, by our tests."], "caution": "The crystal's structure or ground state is in some doubt; see the notes after the results.", "structure": {"cell": {"a": 8.076, "c": 18.182}, "sites": [["Y", "3a", 0, 0, 0], ["In", "3a", 0, 0, 0.2306], ["In", "3a", 0, 0, 0.7131], ["Ga", "3a", 0, 0, 0.4888], ["Br", "9b", 0.0475, 0.6356, 0.7626], ["Br", "9b", 0.0795, 0.3443, 0.5878]], "relaxed_in": "r²SCAN+rVV10", "starting_structure": "a calculated one from the Alexandria database"}, "values": {"mean_charges_e": {"Y": 2.07, "In": 0.76, "Ga": 0.7, "Br": -0.72}, "mean_basin_volumes_Å3": {"Y": 14.8, "In": 34.1, "Ga": 24.1, "Br": 39.2}}, "ground_state": {"method": "r²SCAN+rVV10", "program": "our DFT code", "energy_above_hull_meV_per_atom": 79, "magnetic_order": "none"}, "notes_on_the_results": {"notes": ["The remaining notes are on the crystal's structure and ground state.", "The crystal's relaxation moved far from the starting structure."]}, "run_times": {"this_property": ["Our DFT code, r²SCAN+rVV10 single point with Bader charges (10 atoms, 5×5×5 k-mesh): 44 s on 4 vCPUs (Intel Xeon)."]}}